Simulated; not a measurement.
{"formula": "YN", "space_group": "Fm-3m", "property": "a calculation that gave no result", "of": "relaxed structure and ground state", "method": {"name": "rVV10", "program": "VASP 6.6.1", "in_general": "The crystal is relaxed with density functional theory in VASP, a plane-wave PAW code, using rVV10, a nonlocal van der Waals functional, with spin. DFT starts from a learned potential's guess (PET-MAD or PET-OMat) where that lies near the starting structure, and from the starting structure too where the guess goes far. A few collinear magnetic orders are tried wherever a moment survives, and the relaxation keeps the starting symmetry unless such an order lowers it. All this is at 0 K, for perfectly ordered crystals, without zero-point energy, spin–orbit coupling or a Hubbard U. VASP gives the energies, forces and stresses, and our own optimiser moves the atoms and the cell, with the stress corrected for the finite cutoff."}, "notes": ["Its times may leave out other runs that it had begun."], "structure": {"relaxed_in": null, "starting_structure": "a measured one from the Crystallography Open Database", "before_relaxation": {"space_group": "Fm-3m", "cell": {"a": 4.894}, "sites": [["Y", "4a", 0, 0, 0], ["N", "4b", 0.5, 0.5, 0.5]]}}, "notes_on_the_results": {"notes": ["The electrons did not reach self-consistency."]}, "run_times": {"this_calculation": ["VASP, rVV10 single point (2 atoms, 5×5×5 k-mesh, spin-polarised, light settings): 17 s on 16 vCPUs (AMD EPYC).", "The learned potential PET-OMat, finite-difference Hessian to precondition DFT's relaxation (2 atoms): 7 s on 4 vCPUs (AMD EPYC).", "VASP, rVV10 relaxation, with its SCF unconverged, 2 runs (2 atoms, 7×7×7 k-mesh): 86 s to 1.8 min each on 16 vCPUs.", "VASP, check of an input that wasn't run, unfinished: 2 s on 16 vCPUs (AMD EPYC).", "Together these used 57 vCPU-minutes."]}}